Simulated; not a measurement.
{"title": "Co-reactant's ligand exchange, on amorphous HfO₂ with 6.7 OH per nm²: first AlCl₃ monomer binds at O–H and loses Cl as HCl; and in this step H₂O replaces the grafted group's Cl with OH, releasing HCl", "sort": "co-reactant's ligand exchange", "process": "Steps of this sort occur in a co-reactant's half-cycle of atomic layer deposition. These molecules and this surface are one of many combinations that were calculated for comparison, and need not be a working process.", "equation": "O–AlCl₂* + H₂O → O–AlCl(OH)* + HCl", "notation": "A star marks what is bound to the surface. The atoms before a grafted atom count the surface's hydrogens that its ligands have taken, and it may be bonded to more.", "surface": "amorphous HfO₂ with 6.7 OH per nm², carrying the product of O–H* + AlCl₃ → O–AlCl₂* + HCl. Its Al atom is bonded to one O and one OH of the face's own", "molecules": ["AlCl₃, aluminium trichloride", "H₂O, water", "HCl, hydrogen chloride"], "series": [{"series": "on several surfaces: first AlCl₃ monomer binds at X–H and loses Cl as HCl; and in this step H₂O replaces the grafted group's Cl with OH, releasing HCl", "what_changes": "the surface", "here": "amorphous HfO₂ with 6.7 OH per nm²"}, {"series": "on amorphous HfO₂ with 6.7 OH per nm²: first AlL₃ binds at O–H and loses L as HL; and in this step H₂O replaces the grafted group's L with OH, releasing HL", "what_changes": "the ligand L", "here": "Cl"}], "method": {"slab": "The slab was cut from a glass that the learned potential PET-MAD-S 1.6 quenched from the melt, and that r²SCAN+rVV10 relaxed to zero stress. Its lower part is held, and carries three split water molecules. That potential placed the water, and annealed the slab, and r²SCAN+rVV10 then chose among several forms. This is one patch of 1.2 nm² of one glass, whose sites differ from each other and from other patches'. For this record DFT relaxed all but the 49 held atoms of the slab's 107 (AlHf₂₈H₁₃O₆₃Cl₂), in a periodic cell of 11.05 by 10.82 Å at 92° (1.19 nm²) that is 30 Å high. Any DFT that went into making the slab beforehand, as for its lattice constants, was done in our DFT code, another plane-wave PAW code.", "dft": "Plane-wave PAW DFT in VASP 6.6.1, with a cutoff of 500 eV, the Γ point alone, Gaussian smearing of 0.01 eV and a dipole correction. Each gas is one molecule in a box, at the same cutoff. The PAW datasets are VASP's Al, Cl_h, H_GW, Hf_sv_GW and O_GW_new, whose projectors are applied in real space on slabs. Structures were converged on r²SCAN+rVV10's own forces, to 0.03 eV/Å unless a doubt says otherwise, by our optimiser, in which a learned potential only chooses the next point. Each energy is then a single point from a fresh start, with its total moment held at a whole number. Where a closed shell on a slab had orbitals that polarise easily, or a narrow gap, a start with opposed moments was tried too, and a triplet if that won, if the gap was narrow or, in r²SCAN+rVV10, if one atom had filled and empty levels close together. A molecule with a small gap was tried at other total moments. Other methods began from r²SCAN+rVV10's moments, and on a slab kept an open shell's total. The lowest state is given, and that search can miss a lower one. The values in HSE06-D3(BJ), rev-vdW-DF2 and RPBE are such single points on r²SCAN+rVV10's structures, and not those methods' own minima or saddles. RPBE has no dispersion term, so can put a state that dispersion binds, as it does a large adsorbed molecule, far too high. Short launches in RPBE start each run, seed its spins, and print the charges of r²SCAN+rVV10's orbitals, which they then hold still. Their energies and forces, of which VASP can warn, aren't used.", "search": "Paths were searched with the potential PET-MAD (PET-MAD-S 1.6, learned from r²SCAN without spin), with D3(BJ) added. From 6 choices of reacting atoms it relaxed 224 poses with the bonds half made, tried to climb from 41 of them to saddles, and drove the bonds from 20 other starts, and found 10 paths, repeats included. The choices were of these sorts: at the grafted Al, with the molecule's hydrogen going straight to the Cl; at the grafted Al, with the molecule's proton passed on by an OH bonded to two Hf; at the grafted Al, with the molecule's proton passed on by an OH bonded to one Al and one Hf. A second learned potential made 178 further searches for saddles and relaxed 200 poses of the adsorbed gas. The path that is given began as the second potential's proposal. 5 of the lowest paths were then tried in DFT. The record gives one that runs downhill from the gas if there is one, and otherwise the lowest, preferring those without side reactions. Each saddle has a negative curvature in DFT, and was followed down on both sides. A lower path, or another reaction altogether, may exist. Any barrier between the gas and the path's start wasn't searched for in DFT.", "zero_point_terms": "They are harmonic, from the vibrations of 9 atoms at and around the reacting bonds, with all the others held. Each is for r²SCAN+rVV10's own states, and needn't suit a method whose value is between others. DFT's are from central differences of 0.03 Å, which soften the turning of an X–H, so that a free H₂'s or HF's reads up to about 200i cm⁻¹. "}, "known_errors": ["This sort of step missed our check against measurements. Against 4 measured apparent activation energies, of silanes with silica's OH and of water with Al–CH₃, with zero-point terms added, r²SCAN+rVV10 was off by 0.27 eV on average (31% of their mean size), and too low in 2. On the same structures the error was 0.26 eV (30%) in HSE06-D3(BJ), 0.28 eV (33%) in rev-vdW-DF2, 0.48 eV (56%) in RPBE. Of 5 differences over 0.3 eV between those cases, r²SCAN+rVV10 had the right sign in 3, and was off by 0.45 eV (55%) on average. One reference was measured in supercritical CO₂, and one is our slope through two measured rates. No barrier of a metal precursor, or on a nitride, was checked. As a rough test of energies, one molecule's ligand exchanges in r²SCAN+rVV10 released this share of a whole cycle's measured heat, which includes the film's condensation: 72% for Al₂O₃. These checks, and any counts of repeated searches, are from calculations in our DFT code, another code. On our DFT code's structures for 81 cases, VASP's barriers and energies differed from that code's by a mean 0.016 eV in r²SCAN+rVV10 (1.4% of their mean size), by 0.009 eV or less in HSE06-D3(BJ) and RPBE (under 1%), and by 0.031 eV in rev-vdW-DF2 (3%). In the 38 quickest of 64 cases that were repeated whole, r²SCAN+rVV10's values differed by a median 0.013 eV (1%). But three of those searches ended with another path or site, and had values up to fourfold, or 1.5 eV, apart.", "In 97 random steps of this kind, searched with one potential, a second search with twice the tries found a path more than 0.1 eV lower, or one with no barrier, in 16, where barriers averaged 0.9 eV. Three slower ones hadn't ended, and neither search can find a mechanism that wasn't among its routes.", "In our DFT code, a finer k-mesh moved barriers and reaction energies by under 0.01 eV on average (under 1%), and by 0.17 eV at most.", "Energies are electronic ones, extrapolated to no smearing, with no zero-point, thermal or entropy terms and no spin–orbit coupling. They hold for this slab and coverage, and the slab's size wasn't varied for this case."], "doubts": ["Some of these results are doubtful; see the notes after them."], "reacting_bonds": {"site_and_mechanism": "at the grafted Al, with the molecule's hydrogen going straight to the Cl", "bonds_to_form": ["H109–Cl107", "Al105–O108"], "bonds_to_break": ["O108–H109"], "bonds_free_to_break_or_stay": ["Al105–Cl107"]}, "outcome": "Three saddles were found on the path. The path's largest rise is from the adsorbed complex to the products apart.", "values": [{"quantity": "barrier", "definition": "The energy of saddle 1 less that of the adsorbed complex. It's the path's largest rise from a minimum to a later saddle. The path itself starts 0.26 eV above the latter, and no barrier between those two was calculated.", "eV": {"r²SCAN+rVV10": 1.19, "HSE06-D3(BJ)": 1.11, "rev-vdW-DF2": 1.07, "RPBE": 0.61}, "agreement": "The slab's 3 methods with dispersion span 0.12 eV, or 10% of r²SCAN+rVV10's value.", "zero_point_term_to_add_eV": {"r²SCAN+rVV10": -0.03}}, {"quantity": "saddle's energy from the gas", "definition": "The energy of saddle 1 less that of the reactants apart. It's negative where the saddle lies below the gas's level.", "eV": {"r²SCAN+rVV10": 0.18, "HSE06-D3(BJ)": 0.26, "rev-vdW-DF2": 0.21, "RPBE": 0.53}, "agreement": "The slab's 3 methods with dispersion agree on the sign, and span 0.08 eV, or 44% of r²SCAN+rVV10's value. RPBE, without dispersion, has the same sign as r²SCAN+rVV10.", "zero_point_term_to_add_eV": {"r²SCAN+rVV10": 0.09}}, {"quantity": "reverse barrier", "definition": "The energy of saddle 1 less that of the path's end. It's the largest such rise on the way back from the path's end.", "eV": {"r²SCAN+rVV10": 0.22, "HSE06-D3(BJ)": 0.22, "rev-vdW-DF2": 0.23, "RPBE": 0.24}, "agreement": "The slab's 3 methods with dispersion span 0.01 eV, or 5% of r²SCAN+rVV10's value.", "zero_point_term_to_add_eV": {"r²SCAN+rVV10": 0.1}}, {"quantity": "largest rise", "definition": "Each method's own largest rise from one state to a later one, between the reactants and the products, among the states that it calculated. In r²SCAN+rVV10 it's from the adsorbed complex to the products apart.", "eV": {"r²SCAN+rVV10": 1.41, "HSE06-D3(BJ)": 1.33, "rev-vdW-DF2": 1.23, "RPBE": 0.61}, "agreement": "The slab's 3 methods with dispersion span 0.18 eV, or 13% of r²SCAN+rVV10's value.", "zero_point_term_to_add_eV": {"r²SCAN+rVV10": -0.2}}, {"quantity": "adsorption energy", "definition": "The energy of the adsorbed complex less that of the reactants apart. It's negative where the gas binds, before it reacts. Only places near the reacting sites were searched.", "eV": {"r²SCAN+rVV10": -1.01, "HSE06-D3(BJ)": -0.85, "rev-vdW-DF2": -0.86, "RPBE": -0.08}, "agreement": "The slab's 3 methods with dispersion agree on the sign, and span 0.16 eV, or 16% of r²SCAN+rVV10's value. RPBE, without dispersion, has the same sign as r²SCAN+rVV10.", "zero_point_term_to_add_eV": {"r²SCAN+rVV10": 0.12}}, {"quantity": "reaction energy", "definition": "The energy of the products apart less that of the reactants apart. It's negative where the step releases energy. The surface after was relaxed from this path's end, and may not be in its lowest form.", "eV": {"r²SCAN+rVV10": 0.4, "HSE06-D3(BJ)": 0.48, "rev-vdW-DF2": 0.38, "RPBE": 0.41}, "agreement": "The slab's 3 methods with dispersion agree on the sign, and span 0.10 eV, or 25% of r²SCAN+rVV10's value. RPBE, without dispersion, has the same sign as r²SCAN+rVV10.", "zero_point_term_to_add_eV": {"r²SCAN+rVV10": -0.08}}, {"quantity": "reaction energy to the lowest product found", "definition": "The same equation's energy, to the lowest product found, which DFT relaxed from a like state that this or another case had reached on the same face. This case's series take this value. In it O94 is bonded to H109, Hf84 and Hf55; Al105 is bonded to O103, O100, O108 and Cl107; O108 is bonded to H110, Al105 and Hf71; H109 is bonded to O94. It's the lower of the two in r²SCAN+rVV10, but in RPBE the product of the plain reaction energy lies lower.", "eV": {"r²SCAN+rVV10": 0.03, "HSE06-D3(BJ)": 0.19, "rev-vdW-DF2": 0.08, "RPBE": 0.53}, "agreement": "The slab's 3 methods with dispersion agree on the sign, and span 0.16 eV."}, {"quantity": "reaction energy before anything leaves", "definition": "The energy of the path's end less that of the reactants apart.", "eV": {"r²SCAN+rVV10": -0.05, "HSE06-D3(BJ)": 0.04, "rev-vdW-DF2": -0.02, "RPBE": 0.29}, "agreement": "The slab's 3 methods with dispersion disagree on the sign, and span 0.09 eV. RPBE, without dispersion, has the opposite sign to r²SCAN+rVV10.", "zero_point_term_to_add_eV": {"r²SCAN+rVV10": -0.01}}, {"quantity": "desorption energy of what leaves", "definition": "The energy of the products apart less that of the path's end. It includes the surface's relaxation afterwards, and no barrier to it was searched for.", "eV": {"r²SCAN+rVV10": 0.45, "HSE06-D3(BJ)": 0.44, "rev-vdW-DF2": 0.4, "RPBE": 0.12}, "agreement": "The slab's 3 methods with dispersion agree on the sign, and span 0.05 eV, or 11% of r²SCAN+rVV10's value. RPBE, without dispersion, has the same sign as r²SCAN+rVV10.", "zero_point_term_to_add_eV": {"r²SCAN+rVV10": -0.07}}], "rate_constants": {"about": "log₁₀ of rates in s⁻¹ over one saddle at one site, by harmonic transition-state theory. Each takes its method's energies, and r²SCAN+rVV10's quantum vibrations of the atoms that the zero-point terms cover, with those under 50 cm⁻¹ raised to that. The spread is that of the methods with dispersion. It isn't the whole error, since tunnelling, other paths, anharmonic motion and the other atoms' entropy are left out. None is given where a barrier is too low for the theory, or from a molecule that the method binds by under 3kT. They haven't been checked against measurements, and aren't rates of growth or etching.", "tables": [{"of": "From the gas over saddle 1. It's for a free site and an ideal gas at 1 Torr, and holds while adsorbed molecules mostly desorb again. None is given where they would mostly fill the site. The products lie above this saddle, so the whole step can be far slower.", "rates": [{"celsius": 100, "log10_per_second": {"r²SCAN+rVV10": null, "HSE06-D3(BJ)": -2.4, "rev-vdW-DF2": -1.7, "RPBE": -6.1}}, {"celsius": 200, "log10_per_second": {"r²SCAN+rVV10": -0.5, "HSE06-D3(BJ)": -1.4, "rev-vdW-DF2": -0.9, "RPBE": -4.3}, "spread_in_decades": 0.9}, {"celsius": 300, "log10_per_second": {"r²SCAN+rVV10": -0.1, "HSE06-D3(BJ)": -0.8, "rev-vdW-DF2": -0.4, "RPBE": -3.2}, "spread_in_decades": 0.7}, {"celsius": 400, "log10_per_second": {"r²SCAN+rVV10": 0.3, "HSE06-D3(BJ)": -0.3, "rev-vdW-DF2": 0.1, "RPBE": -2.3}, "spread_in_decades": 0.6}]}, {"of": "From the adsorbed complex over saddle 1. The molecule can desorb instead, so this doesn't rank gases by how readily they react. The products lie above this saddle, so the whole step can be far slower.", "rates": [{"celsius": 100, "log10_per_second": {"r²SCAN+rVV10": -2.5, "HSE06-D3(BJ)": -1.4, "rev-vdW-DF2": -0.9, "RPBE": null}, "spread_in_decades": 1.6}, {"celsius": 200, "log10_per_second": {"r²SCAN+rVV10": 0.9, "HSE06-D3(BJ)": 1.7, "rev-vdW-DF2": 2.1, "RPBE": null}, "spread_in_decades": 1.2}, {"celsius": 300, "log10_per_second": {"r²SCAN+rVV10": 3.1, "HSE06-D3(BJ)": 3.8, "rev-vdW-DF2": 4.1, "RPBE": null}, "spread_in_decades": 1.0}, {"celsius": 400, "log10_per_second": {"r²SCAN+rVV10": 4.7, "HSE06-D3(BJ)": 5.2, "rev-vdW-DF2": 5.5, "RPBE": null}, "spread_in_decades": 0.8}]}, {"of": "Backwards from the path's end over saddle 1. The molecule can desorb instead, so this doesn't rank gases by how readily they react.", "rates": [{"celsius": 100, "log10_per_second": {"r²SCAN+rVV10": 7.8, "HSE06-D3(BJ)": 7.8, "rev-vdW-DF2": 7.7, "RPBE": null}, "spread_in_decades": 0.1}, {"celsius": 200, "log10_per_second": {"r²SCAN+rVV10": 8.8, "HSE06-D3(BJ)": 8.8, "rev-vdW-DF2": 8.7, "RPBE": null}, "spread_in_decades": 0.1}, {"celsius": 300, "log10_per_second": {"r²SCAN+rVV10": 9.4, "HSE06-D3(BJ)": 9.4, "rev-vdW-DF2": 9.4, "RPBE": null}, "spread_in_decades": 0.0}, {"celsius": 400, "log10_per_second": {"r²SCAN+rVV10": 9.9, "HSE06-D3(BJ)": 9.8, "rev-vdW-DF2": 9.8, "RPBE": null}, "spread_in_decades": 0.1}]}]}, "notes": ["HSE06-D3(BJ)'s exact exchange is on VASP's coarser grid (PRECFOCK = Fast). "], "states": {"about": "All of these are r²SCAN+rVV10's, unless a key names another method. An atom's number is its place in the cell, and a bonded neighbour is any atom within about 1.3 times the sum of the covalent radii, which at a saddle can be a mere contact. Energies count from the surface before the step, with any arriving gas far away. An imaginary wavenumber is from DFT's curvature along a direction that the optimiser's model gave, so its size is roughly a lower limit. Stiff vibrations are the harmonic ones above 1300 cm⁻¹, of the atoms around the reacting bonds alone. A slab's gap and edges are those of the whole thin slab at its k-points, surface states and underside included, so they aren't the material's own. Where a molecule has no bound empty level, its LUMO is a state of its box. The dipole is the whole cell's, and is positive where its positive end is on top. Bader's charges are from VASP's smooth valence density, in basins that critic2 found, and in tests lay up to 0.23 e from those of our DFT code (about 6% of Si's, and 10% of H's). ", "in_order": [{"state": "the surface before the step", "is": "a minimum", "lengths_Å": {"Al105–Cl107": 2.12}, "stiff_vibrations_per_cm": [3793], "bonded_neighbours_Å": {"Al105": "O100 1.70, O103 1.82, Cl107 2.12, Cl106 2.18", "Cl107": "Al105 2.12"}, "bader_charges_e": {"Al105": 2.44, "Cl107": -0.82}, "gap_eV": {"r²SCAN+rVV10": 4.27, "HSE06-D3(BJ)": 5.34}, "band_edges_from_the_vacuum_eV": {"r²SCAN+rVV10": {"highest_filled": -6.61, "lowest_empty": -2.35}, "HSE06-D3(BJ)": {"highest_filled": -7.33, "lowest_empty": -1.99}}, "dipole_e_Å": -0.17}, {"state": "the arriving gas", "is": "a molecule of H₂O", "lengths_Å": {"O108–H109": 0.96}, "stiff_vibrations_per_cm": [1629, 3778, 3882], "bonded_neighbours_Å": {"O108": "H109 0.96, H110 0.96", "H109": "O108 0.96"}, "bader_charges_e": {"O108": -1.25, "H109": 0.62}, "homo_lumo_gap_eV": {"r²SCAN+rVV10": 7.19, "HSE06-D3(BJ)": 7.95}}, {"state": "the adsorbed complex", "is": "a minimum off the path, the lowest that was found with the gas whole, which may lie at another site", "energy_eV": -1.01, "lengths_Å": {"O108–H109": 0.99, "O108–Hf71": 2.34, "H109–O68": 1.78}, "stiff_vibrations_per_cm": [1638, 3318, 3608, 3787], "bonded_neighbours_Å": {"O68": "Hf84 2.07, Hf48 2.12, Hf64 2.24", "Hf71": "O100 1.95, O80 2.09, O70 2.14, O56 2.15, O67 2.23, O61 2.29, O108 2.34", "O108": "H110 0.97, H109 0.99, Hf71 2.34", "H109": "O108 0.99"}, "bader_charges_e": {"O68": -1.35, "Hf71": 2.68, "O108": -1.34, "H109": 0.67, "sum over the atoms from the gas": -0.01}, "gap_eV": {"r²SCAN+rVV10": 4.28, "HSE06-D3(BJ)": 5.36}, "dipole_e_Å": -0.08, "other_bonds_since_the_reactants": "Hf71–O108 formed"}, {"state": "the path's start", "is": "a minimum", "energy_eV": -0.75, "lengths_Å": {"H109–Cl107": 3.63, "Al105–O108": 3.68, "O108–H109": 0.96, "Al105–Cl107": 2.16}}, {"state": "saddle 1", "is": "a saddle", "energy_eV": 0.18, "lengths_Å": {"H109–Cl107": 2.16, "Al105–O108": 2.14, "O108–H109": 0.98, "Al105–Cl107": 2.27}, "angles_deg": {"O108–H109–Cl107": 119, "Al105–Cl107–H109": 66, "H109–O108–Al105": 95, "Cl107–Al105–O108": 78}, "stiff_vibrations_per_cm": [1619, 3450, 3755, 3780], "bonded_neighbours_Å": {"Al105": "O100 1.72, O103 1.89, O108 2.14, Cl106 2.20, Cl107 2.27", "Cl107": "Al105 2.27", "O108": "H110 0.97, H109 0.98, Al105 2.14", "H109": "O108 0.98"}, "bader_charges_e": {"Al105": 2.46, "Cl107": -0.82, "O108": -1.35, "H109": 0.69}, "gap_eV": {"r²SCAN+rVV10": 4.26, "HSE06-D3(BJ)": 5.1}, "dipole_e_Å": 0.4}, {"state": "intermediate 1", "is": "a minimum", "energy_eV": 0.03, "lengths_Å": {"H109–Cl107": 2.28, "Al105–O108": 1.95, "O108–H109": 0.98, "Al105–Cl107": 2.35}}, {"state": "saddle 2", "is": "a saddle", "energy_eV": 0.08, "lengths_Å": {"H109–Cl107": 1.89, "Al105–O108": 1.89, "O108–H109": 1.03, "Al105–Cl107": 2.73}, "angles_deg": {"O108–H109–Cl107": 141, "Al105–Cl107–H109": 54, "H109–O108–Al105": 95, "Cl107–Al105–O108": 71}, "stiff_vibrations_per_cm": [1527, 2728, 3764, 3773], "bonded_neighbours_Å": {"Al105": "O100 1.69, O103 1.86, O108 1.89, Cl106 2.17, Cl107 2.73", "Cl107": "Al105 2.73", "O108": "H110 0.97, H109 1.03, Al105 1.89", "H109": "O108 1.03"}, "bader_charges_e": {"Al105": 2.46, "Cl107": -0.77, "O108": -1.39, "H109": 0.67}, "gap_eV": {"r²SCAN+rVV10": 4.27, "HSE06-D3(BJ)": 5.19}, "dipole_e_Å": 0.25}, {"state": "intermediate 2", "is": "a minimum", "energy_eV": -0.06, "lengths_Å": {"H109–Cl107": 1.63, "Al105–O108": 1.82, "O108–H109": 1.15, "Al105–Cl107": 3.47}}, {"state": "saddle 3", "is": "a saddle", "energy_eV": -0.05, "lengths_Å": {"H109–Cl107": 1.42, "Al105–O108": 1.77, "O108–H109": 1.42, "Al105–Cl107": 3.51}, "angles_deg": {"O108–H109–Cl107": 172, "Al105–Cl107–H109": 34, "H109–O108–Al105": 100, "Cl107–Al105–O108": 53}, "stiff_vibrations_per_cm": [1386, 3790, 3825], "bonded_neighbours_Å": {"Al105": "O100 1.69, O108 1.77, O103 1.82, Cl106 2.17", "Cl107": "H109 1.42", "O108": "H110 0.96, Al105 1.77", "H109": "Cl107 1.42"}, "bader_charges_e": {"Al105": 2.46, "Cl107": -0.58, "O108": -1.37, "H109": 0.48}, "gap_eV": {"r²SCAN+rVV10": 4.27, "HSE06-D3(BJ)": 5.32}, "dipole_e_Å": 0.05}, {"state": "the path's end", "is": "a minimum", "energy_eV": -0.05, "lengths_Å": {"H109–Cl107": 1.37, "Al105–O108": 1.75, "O108–H109": 1.54, "Al105–Cl107": 3.54}, "stiff_vibrations_per_cm": [1826, 3791, 3837], "bonded_neighbours_Å": {"Al105": "O100 1.70, O108 1.75, O103 1.82, Cl106 2.17", "Cl107": "H109 1.37", "O108": "H110 0.96, Al105 1.75", "H109": "Cl107 1.37"}, "bader_charges_e": {"Al105": 2.46, "Cl107": -0.54, "O108": -1.4, "H109": 0.45}, "gap_eV": {"r²SCAN+rVV10": 4.27, "HSE06-D3(BJ)": 5.32}, "dipole_e_Å": 0.02}, {"state": "the surface after the step", "is": "a minimum", "lengths_Å": {"Al105–O108": 1.71}, "stiff_vibrations_per_cm": [3796, 3911], "bonded_neighbours_Å": {"Al105": "O100 1.71, O108 1.71, O103 1.82, Cl106 2.20", "O108": "H110 0.95, Al105 1.71"}, "bader_charges_e": {"Al105": 2.46, "O108": -1.45}, "gap_eV": {"r²SCAN+rVV10": 4.26, "HSE06-D3(BJ)": 5.33}, "band_edges_from_the_vacuum_eV": {"r²SCAN+rVV10": {"highest_filled": -6.16, "lowest_empty": -1.9}, "HSE06-D3(BJ)": {"highest_filled": -6.88, "lowest_empty": -1.55}}, "dipole_e_Å": 0.12}, {"state": "the leaving gas", "is": "a molecule of HCl", "lengths_Å": {"H109–Cl107": 1.28}, "stiff_vibrations_per_cm": [2972], "bonded_neighbours_Å": {"Cl107": "H109 1.28", "H109": "Cl107 1.28"}, "bader_charges_e": {"Cl107": -0.29, "H109": 0.29}, "homo_lumo_gap_eV": {"r²SCAN+rVV10": 7.8, "HSE06-D3(BJ)": 8.31}}]}, "structures": {"about": "Positions in Å of the reacting groups and the atoms that hold them, with the vacuum along +z. The slab is periodic in its plane, so two bonded atoms may be printed a cell apart. The minima and saddles are r²SCAN+rVV10's.", "the path's start": "O100 6.94 7.37 17.15; O103 5.12 5.50 18.47; Al105 6.11 7.01 18.59; Cl106 4.71 8.60 19.02; Cl107 7.41 6.61 20.27; O108 6.37 3.64 20.05; H109 6.05 3.30 20.89; H110 6.97 4.38 20.27", "saddle 1": "O100 6.82 7.34 17.11; O103 5.25 5.58 18.43; Al105 6.17 7.21 18.69; Cl106 4.44 8.53 19.01; Cl107 7.81 8.41 19.69; O108 6.20 6.37 20.66; H109 6.79 7.06 21.03; H110 6.71 5.55 20.72", "saddle 2": "O100 6.84 7.37 17.10; O103 5.22 5.58 18.46; Al105 5.99 7.27 18.56; Cl106 4.21 8.34 19.20; Cl107 7.36 9.49 19.35; O108 7.06 6.84 20.06; H109 7.47 7.78 20.13; H110 7.76 6.20 19.90", "saddle 3": "O100 6.87 7.39 17.10; O103 5.21 5.51 18.49; Al105 6.01 7.14 18.54; Cl106 4.39 8.52 18.96; Cl107 7.78 9.99 19.56; O108 7.03 7.29 19.98; H109 7.43 8.65 19.87; H110 7.86 6.81 20.00", "the path's end": "O100 6.89 7.38 17.11; O103 5.21 5.51 18.48; Al105 6.06 7.11 18.57; Cl106 4.48 8.55 18.95; Cl107 8.03 9.89 19.54; O108 7.06 7.19 20.01; H109 7.60 8.63 19.87; H110 7.86 6.66 20.05"}, "notes_on_the_results": {"doubts": ["Another proposed path, which might be lower, came to nothing in DFT. The path has a hump, at which no saddle was found.", "In the adsorbed complex, from which the barrier counts, the gas is bonded to Hf71 and not to the reacting site. It binds there by 1.01 eV in r²SCAN+rVV10, so much of that value may be its release, and not the reaction's own barrier."]}, "run_times": ["search for the lowest product with the learned potential PET-MAD and D3(BJ), 2 runs (109 to 110 atoms): 218 to 359 s each on 16 vCPUs (Intel Xeon).", "first guesses at the step's saddles with the learned potential PET-MAD and D3(BJ), 2 runs (109 to 110 atoms): 387 to 388 s each on 16 vCPUs (AMD EPYC, Intel Xeon).", "relaxations with a learned potential, and not DFT, 3 runs (107 to 110 atoms): 31 to 61 s each on one shared H100.", "checks of the proposed structures with the learned potential PET-MAD and D3(BJ), 3 runs (109 to 110 atoms): 29 to 238 s each on 8 vCPUs (AMD EPYC, Intel Xeon).", "r²SCAN+rVV10 relaxation in VASP, with the learned potential PET-MAD choosing the steps, 15 runs (105 to 110 atoms): 369 to 742 s each on 32 vCPUs (AMD EPYC, Intel Xeon).", "r²SCAN+rVV10 single point in VASP, after a rough start in RPBE, 22 runs (105 to 110 atoms): 240 to 733 s each on 32 vCPUs (AMD EPYC, Intel Xeon).", "r²SCAN+rVV10 relaxation of a molecule in VASP, with the learned potential PET-MAD choosing the steps, 3 runs (2 to 4 atoms): 71 to 92 s each on 8 vCPUs (AMD EPYC, Intel Xeon).", "r²SCAN+rVV10 single point of a molecule in VASP, after a rough start in RPBE, 3 runs (2 to 4 atoms): 86 to 117 s each on 8 vCPUs (AMD EPYC, Intel Xeon).", "relaxations with the learned potential PET-MAD and D3(BJ), 2 runs (107 to 108 atoms): 97 to 103 s each on 16 vCPUs (AMD EPYC).", "search for the step's paths with the learned potential PET-MAD and D3(BJ) (110 atoms): 7,485 s on 16 vCPUs (AMD EPYC).", "searches for saddles and their ends with a learned potential, and not DFT, 3 runs (110 atoms): 46 to 632 s each on one shared H100.", "turning groups about their bonds, with no energies: 2 s on 4 vCPUs (AMD EPYC).", "r²SCAN+rVV10 search for saddles and their ends in VASP, with the learned potential PET-MAD choosing the steps (110 atoms): 37,612 s on 32 vCPUs (AMD EPYC).", "rev-vdW-DF2 single point in VASP, after a rough start in RPBE, 8 runs (107 to 110 atoms): 238 to 461 s each on 16 vCPUs (AMD EPYC, Intel Xeon).", "RPBE single point in VASP, after a rough start in RPBE, 8 runs (107 to 110 atoms): 221 to 397 s each on 16 vCPUs (AMD EPYC, Intel Xeon).", "HSE06-D3(BJ) single point in VASP, after a rough start in RPBE, 8 runs (107 to 110 atoms): 730 to 1,634 s each on 32 vCPUs (AMD EPYC, Intel Xeon).", "rev-vdW-DF2 single point of a molecule in VASP, after a rough start in RPBE, 2 runs (2 to 3 atoms): 31 to 33 s each on 8 vCPUs (AMD EPYC).", "RPBE single point of a molecule in VASP, after a rough start in RPBE, 2 runs (2 to 3 atoms): 17 to 20 s each on 8 vCPUs (AMD EPYC, Intel Xeon).", "HSE06-D3(BJ) single point of a molecule in VASP, after a rough start in RPBE, 2 runs (2 to 3 atoms): 25 s each on 8 vCPUs (AMD EPYC).", "r²SCAN+rVV10 force constants by finite differences in VASP, 7 runs (107 to 110 atoms): 3,867 to 7,249 s each on 32 vCPUs (AMD EPYC, Intel Xeon).", "r²SCAN+rVV10 force constants by finite differences in VASP, 2 runs (2 to 3 atoms): 363 to 383 s each on 8 vCPUs (AMD EPYC, Intel Xeon)."]}